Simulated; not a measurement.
{"formula": "C16H16Cl2N4", "space_group": "P-1", "property": "spin–orbit splittings at the band edges", "method": {"name": "r²SCAN with spin–orbit coupling", "program": "dft", "known_error": "In our tests on 11 semiconductors with no atom heavier than tellurium, r²SCAN's split-off energies were typically 5% under the measured ones (in Carrier and Wei, arXiv:cond-mat/0403409), while its gaps are usually too narrow, and its spin splittings have had only one test against measurement (Sakano et al., arXiv:1205.3005)."}, "notes": ["The bands, and so the gap, were made self-consistent with spin–orbit coupling, with no atom moved.", "The crystal has an inversion, which with time reversal keeps every level twofold, so no band's spins are split.", "Coordinates of k are in the reciprocal axes of the conventional cell.", "The remaining notes are on the crystal's structure and ground state.", "In a crystal of molecules, the gap in r²SCAN+rVV10 was typically 35 to 45% narrower than by G₀W₀ in our tests."], "structure": {"cell": {"a": 7.855, "b": 9.768, "c": 11.427, "alpha": 92.73, "beta": 101.86, "gamma": 113.54}, "sites": [["C", "2i", 0.0259, 0.283, 0.1997], ["C", "2i", 0.0217, 0.0447, 0.2726], ["C", "2i", 0.028, 0.8221, 0.7059], ["C", "2i", 0.0809, 0.2659, 0.4195], ["C", "2i", 0.2531, 0.4728, 0.9715], ["C", "2i", 0.2715, 0.5114, 0.8581], ["C", "2i", 0.2974, 0.8738, 0.4647], ["C", "2i", 0.317, 0.7978, 0.6712], ["C", "2i", 0.3556, 0.5811, 0.0725], ["C", "2i", 0.3348, 0.8461, 0.357], ["C", "2i", 0.3899, 0.6568, 0.8411], ["C", "2i", 0.3903, 0.6982, 0.7193], ["C", "2i", 0.4186, 0.6956, 0.5371], ["C", "2i", 0.4777, 0.7259, 0.0608], ["C", "2i", 0.4495, 0.6733, 0.4222], ["C", "2i", 0.4937, 0.7609, 0.9463], ["H", "2i", -0.0054, 0.6148, 0.7814], ["H", "2i", 0.0226, 0.0336, 0.663], ["H", "2i", 0.0363, 0.3547, 0.4413], ["H", "2i", 0.0508, 0.0174, 0.8185], ["H", "2i", 0.0635, 0.1927, 0.4895], ["H", "2i", 0.0607, 0.7737, 0.8909], ["H", "2i", 0.1769, 0.3163, 0.2013], ["H", "2i", 0.1759, 0.0852, 0.2824], ["H", "2i", 0.1582, 0.3593, 0.9795], ["H", "2i", 0.2325, 0.3204, 0.4212], ["H", "2i", 0.2418, 0.9543, 0.486], ["H", "2i", 0.3107, 0.9344, 0.8027], ["H", "2i", 0.3052, 0.9059, 0.2836], ["H", "2i", 0.3424, 0.5553, 0.162], ["H", "2i", 0.4418, 0.1916, 0.8591], ["H", "2i", 0.493, 0.4078, 0.5962], ["N", "2i", 0.2394, 0.8877, 0.7159], ["N", "2i", 0.3377, 0.7962, 0.5547], ["N", "2i", 0.4089, 0.7462, 0.3344], ["N", "2i", 0.4529, 0.6367, 0.6374], ["Cl", "2i", 0.134, 0.3754, 0.7337], ["Cl", "2i", 0.3472, 0.0574, 0.0656]], "relaxed_in": "r²SCAN+rVV10", "starting_structure": "a measured one from the Crystallography Open Database"}, "values": {"r²SCAN_gap_without_the_coupling_eV": 2.91, "r²SCAN_gap_with_the_coupling_eV": 2.91, "valence_top_at": "zone-boundary point k = (0, 0, 0.5)", "conduction_bottom_at": "zone-boundary point k = (0, 0, 0.5)", "valence_spin_splitting_meV": 0, "valence_spin_splitting_coefficient_α_eV_Å": 0, "conduction_spin_splitting_meV": 0, "conduction_spin_splitting_coefficient_α_eV_Å": 0}, "ground_state": {"method": "r²SCAN+rVV10", "program": "dft", "energy_above_hull_meV_per_atom": 271, "magnetic_order": "none"}, "notes_on_the_results": {"notes": ["Without the coupling, neither edge is a threefold level that lies clear of the other bands, so no split-off energy is given.", "The remaining notes are on the crystal's structure and ground state.", "Its volume ends 7% smaller than in the measured structure from which it began. The calculation leaves out thermal and zero-point expansion."]}, "run_times": {"this_property": ["r²SCAN single point, 2 runs (76 atoms): 18 s (12 k-points) and 20 s (60 k-points) on 16 vCPUs.", "r²SCAN single point with band energies, 2 runs (76 atoms, 12 k-points): 8 s (bands at 7 k-points) and 28 s (bands at 66 k-points) on 16 vCPUs (AMD EPYC).", "r²SCAN+SOC single point with band energies (76 atoms, 12 k-points, with a search for the band edges over many further k-points): 31 s on 16 vCPUs (Intel Xeon).", "Together these used 28 vCPU-minutes."]}}